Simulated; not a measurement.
{"step": "SiH3N(CH3)2* → N(CH3)2* + SiH3*", "covered_by": "dmap*, 3 in the cell, or 1.9 a nm²", "abbreviations": {"dmap": "1-dimethylamino-2-propoxide, C5H12NO"}, "face": "NiSi(111)", "about": "Part of a network of reactions for the thermal atomic layer deposition of NiSi on itself. The slab was cut from the crystal at rev-vdW-DF2's lattice (a = 5.156, b = 3.364, c = 5.600 Å), and is 8.2 Å thick, with its lowest 57% of atoms held and Ni and Si outermost. In rev-vdW-DF2 it had the lowest surface energy, by only 1 to 3%, of 39 endings of 9 low-index faces that aren't polar, each in its smallest cell, at chemical potentials midway between those of the film's equilibria with its two neighbouring solids. In rev-vdW-DF2's tests of this slab with Cl, CO and an adatom, a finer k-mesh than the energies' moved an energy of adsorption by up to 0.01 eV (0.8%), a wider cell (where the site was the same) by 0.009 eV (0.7%), and more held layers by 0.03 eV (2.3%), where the percentages are of those energies' mean size.", "method": "Plane-wave PAW DFT in our DFT code. rev-vdW-DF2 made the structures and vibrations, from starts that learned potentials proposed, and r²SCAN+rVV10, optB88-vdW and RPBE are single points on those structures. optB88-vdW is close kin to rev-vdW-DF2, so their agreement shows little. RPBE has no dispersion, so it binds large fragments too weakly, to the slab and to each other. A star marks what is adsorbed. Energies are electronic, with no zero-point energy unless they say so. PET-MAD ran with D3 dispersion. The slab is Ni56Si64, with its lowest 68 atoms held, in a cell of 1.54 nm² by 27.5 Å, with a dipole correction. Its k-mesh is 2×2 shifted for structures and 3×3 shifted for energies, which are extrapolated from a Gaussian smearing of 0.2 eV. Each energy had a search for lower electronic states. rev-vdW-DF2's also tested for a magnet, and the other methods have spin only where it found one. In a bond or a structure the slab's atoms are marked (s) and the layer's (l), and z is from the slab's highest atom under the layer alone. Atoms count as bonded within 1.22 times the sum of their covalent radii plus 0.1 Å, and hollows of different stacking aren't told apart. Wavenumbers are with the slab held still, so by the reduced mass the stretch of a bond to one of its atoms is too low, by up to about half where that atom is much the lighter. The layer is held still too, so the stretch of a heavy atom's bond to one of its light atoms can be several times too low. The layer's copies are spectators, and whatever the equation names is added to them. Every structure has that same count, which stay whole on the slab but are arranged anew, and its energy is taken against the layer alone, as its own search arranged it, which needn't be the lowest way. What is added can squeeze the spectators into the rest of a small cell, which can cost more than on a wide face at this coverage. Only a metal atom that is added, bare or in a complex, may bond to spectators, and not if one of its ligands is their like. Any other bond to one counts as another species, and so as another step. Whether such a layer would form, or last at a process's temperature, isn't tested here. Each reactant and product is at its lowest found, in a cell of its own with the whole layer. But SiH3N(CH3)2* was sought by landing the free molecule, so a lower form may lie behind a barrier. A path may pass through such a form, and the values still count from the given one.", "the_layer_alone_in_rev-vdW-DF2": {"copies_by_their_bonds": {"N to 1 Si; O to 1 Si": 3}}, "search": "The learned potential PET-MAD began 18 scans and 40 guesses with the bonds half made, tried tops in 128 further arrangements of the spectators, and refined the lowest. DFT tried 3 of its lowest paths, and a lower one may exist. Moves between sites, of the spectators too, are taken to be faster than the step.", "known_errors": ["Against 15 barriers of small molecules on Ru, Rh, Ir and NiAl, derived from measurements (three are those of functionals that match molecular beams, one of them RPBE), the mean absolute error was 0.41 eV (46% of the mean size) in rev-vdW-DF2, 0.50 (55%) in r²SCAN+rVV10, 0.35 (39%) in optB88-vdW and 0.16 (18%) in RPBE. On average rev-vdW-DF2 put the 7 from the gas 0.56 eV (77%) too low, the 5 splittings on the surface 0.29 eV (31%) too low and the 3 recombinations 0.28 eV (22%) too high. In rev-vdW-DF2, 29 differences between them of over 0.2 eV (0.87 on average) were 58% off, and 86% had the right sign. So rev-vdW-DF2 missed our pass mark (0.2 eV and 25%, with differences under 50% off and 85% right in sign). RPBE met it. Trends between faces are barely tested. No measured case had a halogen, a precursor or a large ligand, or was on Mo or a silicide.", "That check is of clean faces. Among spectators only two values were checked, water's binding among O on Ru and CO's barrier to burning among O on Rh (with 0.44 of a layer, against the measured 0.5), and the mean absolute error was 0.18 eV (20% of the mean size) in rev-vdW-DF2, 0.33 (37%) in r²SCAN+rVV10, 0.18 (21%) in optB88-vdW and 0.27 (30%) in RPBE. These are too few for a pass.", "A lower arrangement may exist. A fragment that is no step's reactant has seldom had such a start.", "Of 161 random states and tops on covered faces, a search twice as long from another seed found one lower by over 0.1 eV for 29 (18%), by 1.12 eV at most, and only a higher one for 25. It found one for 1 of the 2 that had none.", "In 14 random cases with no spin in the narrower cells, VASP's r²SCAN+rVV10 gave the saddles' heights over their two ends within 0.008 eV of this program's on average (1.0% of their mean size), and 0.04 eV at worst."], "outcome": "The top is a saddle that was converged on DFT's forces, with a negative curvature along its mode. DFT relaxations from its two sides gave the structures before and after it. Those could stop at 0.05 eV/Å, so either may be a shelf and no true minimum.", "top_above_the_reactants_eV": {"covered": {"rev-vdW-DF2": 0.37, "r²SCAN+rVV10": 0.36, "optB88-vdW": 0.42, "RPBE": 0.6, "range": "0.24 eV, 55% of their mean size (0.06 eV without RPBE)"}, "clean": {"r²SCAN+rVV10": -0.22, "optB88-vdW": -0.04, "RPBE": -0.11}}, "top_above_the_free_molecule_eV": {"covered": {"rev-vdW-DF2": -0.63, "r²SCAN+rVV10": -0.77, "optB88-vdW": -0.7, "RPBE": 0.45, "range": "1.22 eV, 191% of their mean size (0.14 eV without RPBE)", "signs": "differ, but only by RPBE's"}, "clean": {"rev-vdW-DF2": -1.34, "r²SCAN+rVV10": -1.62, "optB88-vdW": -1.28, "RPBE": -0.19}}, "rise_of_the_top_from_the_clean_face_eV": {"rev-vdW-DF2": 0.71, "r²SCAN+rVV10": 0.84, "optB88-vdW": 0.58, "RPBE": 0.64, "range": "0.26 eV, 38% of their mean size (0.26 eV without RPBE)", "signs": "agree"}, "rates": {"about": "By transition-state theory, at kT/h over the highest in free energy of the top and the two sides, with no tunnelling, diffusion or count of equivalent paths. Where two fragments meet, a constant is per site, and is to be multiplied by both coverages. The adsorbate's atoms vibrate harmonically on a rigid slab, with imaginary modes and those under 50 cm⁻¹ raised to that, which understates the entropy of what is loosely bound. They leave out the layer's own vibrations and the entropy of its arrangements. The products apart have no energy here, so no rise to them is counted.", "°C": [200, 300, 400], "forward": {"rev-vdW-DF2_zero_point_change_to_the_top_eV": -0.04, "rev-vdW-DF2_prefactor_over_the_top_at_300_°C_per_s": "8.5e+12", "log10_rate_constant_per_s": {"rev-vdW-DF2": [9.4, 10.0, 10.5], "r²SCAN+rVV10": [9.5, 10.1, 10.6], "optB88-vdW": [8.9, 9.6, 10.2], "RPBE": [7.0, 8.0, 8.8], "range": [2.5, 2.1, 1.8], "range_without_RPBE": [0.6, 0.5, 0.4]}}, "from_the_gas": {"about": "Of an ideal gas that is trapped at every collision, and then either leaves or takes this step, on 15 sites a nm². It assumes a free way to where the path begins, which may be a ready hole in the layer, so the real chance may be orders of magnitude lower.", "collisions_per_site_and_s_at_10_Pa": [9300.0, 8500.0, 7800.0], "log10_chance_per_collision_if_the_way_in_is_free": {"rev-vdW-DF2": [-0.2, -0.8, -1.4], "r²SCAN+rVV10": [0.0, -0.1, -0.5], "optB88-vdW": [0.0, -0.4, -1.0], "RPBE": [-11.2, -10.2, -9.5], "range": [11.2, 10.1, 9.0], "range_without_RPBE": [0.2, 0.7, 0.9]}}}, "in_rev-vdW-DF2": {"apart": {"SiH3N(CH3)2*": "N to 1 Si; Si to 1 Ni and 1 Si; H to 1 Ni", "SiH3*": "Si to 1 Si"}, "along_the_path": {"before": {"eV_against_the_top_on_the_structures_mesh": -0.28, "parting_N5–Si10_Å": 1.88, "bonded": "N to 1 Si; Si to 1 Ni and 1 Si; H to 1 Ni"}, "top": {"eV_against_the_top_on_the_structures_mesh": 0.0, "parting_N5–Si10_Å": 1.98, "bonded": "N to 1 Si; Si to 1 Ni and 1 Si"}, "after": {"eV_against_the_top_on_the_structures_mesh": -0.59, "parting_N5–Si10_Å": 2.84, "bonded": "N to 1 Si; Si to 1 Ni"}}, "at_the_top": {"bonds_to_the_slab_Å": {"N5–Si(s)": [1.91], "Si10–Ni(s)": [2.4], "Si10–Si(s)": [2.77]}, "own_bonds_Å": {"C1–N5": 1.48, "N5–C6": 1.48, "N5–Si10": 1.98, "Si10–H11": 1.55, "Si10–H12": 1.5, "Si10–H13": 1.5}, "bader_charge_e": -0.4, "bader_charges_e": {"C1": 0.28, "N5": -1.48, "C6": 0.29, "Si10": 2.32}, "work_function_eV": {"the_layer_alone": 2.56, "with_it": 2.98}, "wavenumbers_cm-1": "554i 84 119 129 186 227 232 264 298 301 334 406 489 509 607 847 882 942 958 1015 1077 1107 1146 1202 1376 1401 1409 1413 1429 1440 1796 2072 2127 2902 2910 2968 2981 3021 3025", "to_the_nearest_spectators_Å": ["H4–H(l) 2.09", "H7–H(l) 2.42", "Si10–O(l) 3.09"], "structure_Å": "C1 0.00 0.00 2.33; H2 -0.01 0.04 3.43; H3 -1.02 -0.18 1.97; H4 0.37 0.95 1.92; N5 0.90 -1.08 1.88; C6 2.21 -0.92 2.54; H7 2.62 0.08 2.30; H8 2.09 -1.02 3.63; H9 2.92 -1.67 2.17; Si10 0.12 -2.87 2.21; H11 -0.69 -4.15 1.86; H12 1.38 -3.45 2.77; H13 -0.71 -2.37 3.37; Si(s) 0.92 -1.42 0.00; Ni(s) -0.34 -3.36 -0.09; H(l) -0.48 2.79 2.46; H(l) 2.91 2.33 3.16; O(l) -2.66 -1.84 1.36"}}, "notes": ["SiH3N(CH3)2* is bound differently on the clean face (N to 1 Si), so the two faces' values are of unlike states.", "Some of the clean face's values are from a cell of another width.", "Where a top lies below the reactants or the products, the barrier is only the rise to the higher of those."], "doubts": ["The barrier to getting through the layer from the gas has no estimate here, and may be what limits this step.", "Some of these results are doubtful; see the notes after them."], "notes_on_the_results": {"doubts": ["In rev-vdW-DF2 1 of 5 starts of SiH3N(CH3)2* didn't stay as they were. The lowest of those became SiH2N(CH3)2* + H*, 0.04 eV above the given state, which may be short-lived.", "In rev-vdW-DF2 1 of 5 starts of SiH3N(CH3)2* on the clean face didn't stay as they were. The lowest of those became SiH2N(CH3)2* + H*, 0.48 eV below the given state, which may be short-lived.", "On PET-MAD 13 of 112 starts of SiH3N(CH3)2* on the clean face broke up, so it may split as it lands. Its state is only the lowest that stayed whole."]}, "run_times": ["a search for a fragment's layers with the learned potential PET-MAD (272 atoms): 9,160 s on 16 vCPUs (AMD EPYC).", "anneals by molecular dynamics, and relaxations with a learned potential, and not DFT (177 atoms): 153 s on one shared H100.", "relaxations with a learned potential, and not DFT (177 atoms): 2 s on one shared H100.", "rev-vdW-DF2 relaxation of a slab in our DFT code, 4 runs (177 atoms): 172 to 348 s each on 16 vCPUs (AMD EPYC).", "rev-vdW-DF2 single point on a slab in our DFT code, with a search for lower electronic states, 4 runs (177 to 190 atoms): 72 to 1,631 s each on 16 vCPUs (AMD EPYC, Intel Xeon).", "a search for a fragment's poses with the learned potential PET-MAD (133 atoms): 1,913 s on 16 vCPUs (Intel Xeon).", "a search for a step's saddles with the learned potential PET-MAD, 2 runs (133 to 190 atoms): 3,259 to 8,733 s each on 16 vCPUs (Intel Xeon).", "a search for a fragment's poses among spectators with the learned potential PET-MAD (190 atoms): 2,003 s on 16 vCPUs (Intel Xeon).", "rev-vdW-DF2 search for a saddle and its ends in our DFT code, with the learned potential PET-MAD choosing the steps (190 atoms): 2,776 s on 16 vCPUs (Intel Xeon).", "r²SCAN+rVV10 single point on a slab in our DFT code, with a search for lower electronic states, 2 runs (177 to 190 atoms): 562 to 1,168 s each on 16 vCPUs (Intel Xeon).", "optB88-vdW single point on a slab in our DFT code, with a search for lower electronic states, 2 runs (177 to 190 atoms): 128 to 143 s each on 16 vCPUs (AMD EPYC, Intel Xeon).", "RPBE single point on a slab in our DFT code, with a search for lower electronic states, 2 runs (177 to 190 atoms): 108 to 139 s each on 16 vCPUs (AMD EPYC, Intel Xeon).", "rev-vdW-DF2 force constants of an adsorbate by finite differences in our DFT code, 3 runs (190 atoms): 846 to 1,995 s each on 16 vCPUs (AMD EPYC, Intel Xeon)."]}